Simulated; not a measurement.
{"property": "migration barrier of a dopant or an impurity", "host": "ZnO", "host_structure": "wurtzite", "guest": "C", "defect": "interstitial C", "charge": 2, "unpaired_electrons": 0, "choice_of_charge": "A rough first look in r²SCAN tried the charges +4, +2, 0 and −2, and set aside −2, for which it had no lowest form that held its carriers. This one was taken as the lowest of the rest over part of the gap. It needn't be the stable one at a given Fermi level.", "definition": "The highest point of the lowest path that was found on which the guest can travel without end in at least one direction, counted from the defect's lowest form (a form is a relaxed local minimum), at a fixed charge and spin. As for diffusion in equilibrium, the path needn't pass through that form, though a guest that starts there has to get out of it first. The guest may take a host atom's site while that atom stays beside it (within 3.3 Å for the lowest form, unless the path has a lower one, and about 4.7 Å on the way, or 0.3 Å more in the larger cell). It leaves out the energy to form the defect, and any trapping at others.", "method": "Plane-wave PAW DFT in our DFT code, on the host's r²SCAN lattice, with the supercell fixed and all atoms free. Forms were relaxed from many starts and joined by climbing-image elastic bands, in r²SCAN at 420 eV, in 96 sites with one mean-value k-point. The search then went on from its low forms and hops in 300 sites with one mean-value k-point. In all it took 153 relaxations and 139 bands in r²SCAN. r²SCAN's barrier is from single points on the deciding structures, at 520 eV with 2×2×2 k-points. HSE06's adds to each of those the change from r²SCAN to HSE06 in the 96-site cell, where both relaxed the forms and the bands. HSE06 had no search of its own. The barrier has no spin polarisation. Single points at 420 eV, with the searches' k-points, then tested the lowest form and the highest saddle against r²SCAN's triplet and, if that lay under 2.5 eV above, against a start with opposite spins. Warnings about magnetism can come from those. A charged cell has a uniform background, and no correction, which would nearly cancel in a barrier. There is no zero-point, thermal, spin–orbit or added dispersion term.", "known_errors": "Against measured barriers of interstitials, r²SCAN missed 13 in covalent semiconductors, mostly silicon, by 0.11 eV on average (at worst 0.75 too low); 5 of H, Li and He in TiO₂, SnO₂ and In₂O₃ by 0.42 eV on average (at worst 1.15 too low); and 10 loosely measured ones, most in nitrides, by 0.43 eV on average (at worst 1.15 too low). HSE06 did about as well. None was of a halogen or in HfO₂, ZrO₂ or Al₂O₃, and a measured barrier can include trapping or be along a harder direction. The search can miss a lower form or path. A second one, with other random starts and twice the effort, moved 3 of 97 barriers by over 0.1 eV. VASP, on the same structures, came within 0.02 eV of 18 r²SCAN barriers of closed-shell defects in hosts with a gap, on average, and 0.11 at worst.", "migration_barrier_eV": {"r2SCAN": 1.04, "HSE06": 1.29}, "r2SCAN_barrier_is_for_travel": "within the (0 0 1) plane", "directions": {"about": "These are r²SCAN's as relaxed, and those by extent count from form A. Directions and planes are in the conventional cell, and stand for their equivalents, which together may span more dimensions than one path does. All but the lowest had a lighter search, and so are upper bounds.", "r2SCAN_barriers_by_extent_of_travel_eV": {"within the (0 0 1) plane": 1.04, "in all three dimensions": 1.22}}, "path": {"about": "Structures and energies here are r²SCAN's as relaxed, before the final single points, and energies count from form A. A letter stands for all of a form's copies by symmetry, and a hop may be taken either way. Up to five of the lowest forms are listed, with those on the path. Other atoms than those named may lie well off their sites.", "forms": {"A": {"r2SCAN_energy_eV": 0.0, "is": "C between the sites. Nearest to the guest are 2 O at 1.29 to 1.31 Å and 1 Zn at 1.95 Å."}, "B": {"r2SCAN_energy_eV": 0.22, "is": "C 0.9 Å from a site of Zn, with a displaced Zn atom 1.9 Å from it. Nearest to the guest are 2 O at 1.29 to 1.30 Å and 1 Zn at 1.93 Å."}, "C": {"r2SCAN_energy_eV": 0.3, "is": "C 1.0 Å from a site of O. Nearest to the guest are 2 O at 1.29 to 1.31 Å and 1 Zn at 1.98 Å."}, "D": {"r2SCAN_energy_eV": 0.41, "is": "C between the sites. Nearest to the guest are 2 O at 1.29 to 1.32 Å and 1 Zn at 2.01 Å."}, "E": {"r2SCAN_energy_eV": 0.42, "is": "C between the sites. Nearest to the guest are 2 O at 1.27 to 1.31 Å and 1 Zn at 1.91 Å."}, "F": {"r2SCAN_energy_eV": 0.48, "is": "C 0.6 Å from a site of O, with a displaced O atom 1.1 Å from it. Nearest to the guest are 1 O at 1.14 Å."}}, "hops": [{"hop": 1, "between": ["F", "A"], "largest_moves": "C by 1.1 Å and O by 1.0 Å", "r2SCAN_energies_along_it_eV": [0.49, 0.56, 0.56, 0.62, 0.86, 0.3, 0.0]}, {"hop": 2, "between": ["C", "F"], "largest_moves": "O by 1.1 Å and C by 0.6 Å", "r2SCAN_energies_along_it_eV": [0.3, 0.49, 1.04, 0.59, 0.48], "is_the_highest": true}, {"hop": 3, "between": ["C", "E"], "largest_moves": "O by 1.3 Å and C by 1.2 Å", "r2SCAN_energies_along_it_eV": [0.3, 0.51, 0.98, 0.43, 0.42]}, {"hop": 4, "between": ["E", "E"], "largest_moves": "O by 0.8 Å, O by 0.8 Å and C by 0.6 Å", "r2SCAN_energies_along_it_eV": [0.42, 0.45, 0.45, 0.45, 0.42]}], "a_sequence_of_hops_that_repeats": [1, 2, 3, 4, 3, 2, 1], "at_the_highest_saddle": "Nearest to the guest are 1 O at 1.17 Å, 1 O at 1.95 Å and 1 Zn at 2.05 Å."}, "r2SCAN_as_relaxed_by_sites_in_the_supercell_eV": {"96": 1.06, "300": 1.04, "96, for the larger cell's form and saddle": 1.06}, "structures": {"about": "The cells are the host's r²SCAN ones. The atoms are those within 4.5 Å of the guest, in Å from it, as r²SCAN relaxed them. The saddle needn't lie beside the lowest form.", "space_group": "P6_3mc (186)", "conventional_cell_ang": [[3.235, 0.0, 0.0], [-1.618, 2.802, 0.0], [0.0, 0.0, 5.211]], "supercell_ang": [[0.0, 0.0, -15.634], [8.088, -14.008, 0.0], [-8.088, -14.008, 0.0]], "lowest_form": ["C 0.00 0.00 0.00", "O 0.00 1.28 0.08", "O 0.00 -0.50 -1.21", "Zn 0.00 -1.33 1.43", "Zn 0.00 1.31 -2.19", "O -1.69 -2.13 0.70", "O 1.69 -2.13 0.70", "Zn -1.75 1.90 1.23", "Zn 1.75 1.90 1.23", "Zn -1.80 -2.06 -1.22", "Zn 1.80 -2.06 -1.22", "O -3.19 0.81 0.55", "O 3.20 0.81 0.55", "O 1.78 1.92 -2.20", "O -1.78 1.92 -2.21", "O 0.00 -1.11 3.32", "Zn -3.24 -1.05 1.26", "Zn 3.24 -1.05 1.26", "Zn 3.25 0.86 -1.43", "Zn -3.25 0.86 -1.43", "O -3.20 -1.01 -2.02", "O 3.20 -1.02 -2.02", "Zn 0.00 0.79 3.85", "O -1.59 1.74 3.15", "O 1.59 1.74 3.15", "O 1.63 3.69 0.54", "O -1.63 3.69 0.54", "Zn 1.66 3.74 -1.44", "Zn -1.66 3.74 -1.44"], "highest_saddle": ["C 0.00 0.00 0.00", "O -0.56 -0.96 -0.35", "O -1.18 1.56 -0.12", "Zn 1.89 0.38 0.68", "Zn -2.32 0.37 0.90", "O 1.80 2.17 -0.08", "Zn 0.01 -0.83 -2.75", "Zn 0.12 2.93 0.58", "O 1.67 0.17 2.59", "O -1.65 0.14 2.65", "Zn 0.00 -3.06 0.67", "O 1.65 0.16 -2.69", "Zn -1.54 1.93 -2.08", "O -1.66 0.11 -2.78", "Zn 0.04 -0.77 3.19", "O 3.25 -0.76 -0.06", "Zn 1.69 2.04 -2.05", "O -3.39 -0.82 -0.07", "O 0.03 -2.64 2.54", "O 0.02 -2.74 -2.74", "O 0.05 2.93 2.55", "Zn -3.24 -0.82 -2.06", "Zn 3.26 -0.79 -2.05", "O 1.65 -3.59 -0.09", "O 0.04 2.92 -2.67", "O -1.65 -3.63 -0.08", "Zn -1.54 2.04 3.26", "Zn 1.69 2.06 3.23", "Zn 3.26 -2.64 0.57", "Zn -3.26 -2.70 0.57", "Zn -1.61 -3.62 -2.07", "Zn 1.66 -3.61 -2.08"]}, "warnings_in_any_run_including_those_set_aside": {"cutoff_below_recommended": "The cutoff of 420 eV is below the recommended 500 eV.", "lost_moment": "An atom or the cell lost its initial magnetic moment.", "changed_spin": "The magnetic moment of an atom or the cell changed by 0.1 Bohr magnetons between two SCF runs.", "neb_end_point": "The last end point is at least 0.026 eV higher than another geometry on the same side of the energy maximum, so the barrier from this end point is underestimated."}, "run_times": ["a first look at one charge, with several r²SCAN relaxations side by side, in our DFT code (97 atoms): 270 s on 16 vCPUs (AMD EPYC).", "a stretch of the search, which is many r²SCAN relaxations and elastic bands, in our DFT code, 9 runs (97 to 301 atoms): 1,694 to 7,800 s each on 16 vCPUs (AMD EPYC).", "r²SCAN single point, in our DFT code, 2 runs (97 atoms): 24 to 25 s each on 16 vCPUs (AMD EPYC).", "r²SCAN single point, at the higher cutoff and on the finer mesh, in our DFT code, 6 runs (301 atoms): 414 to 463 s each on 16 vCPUs (AMD EPYC).", "relaxations in r²SCAN and then in HSE06, in our DFT code (97 atoms): 100 s on 16 vCPUs (AMD EPYC).", "elastic bands in r²SCAN and then in HSE06, with their ends' relaxations, in our DFT code, 5 runs (97 atoms): 513 to 747 s each on 16 vCPUs (AMD EPYC).", "HSE06 single point, in our DFT code (97 atoms): 82 s on 16 vCPUs (AMD EPYC).", "r²SCAN single points that test a closed shell against spin-polarised states, in our DFT code (301 atoms): 1,006 s on 16 vCPUs (AMD EPYC).", "r²SCAN and HSE06 single points that test a closed shell against spin-polarised states, in our DFT code, 2 runs (97 atoms): 445 to 463 s each on 16 vCPUs (AMD EPYC)."]}